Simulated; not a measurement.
{"formula": "TaV2Rh", "space_group": "P4_2/mmc", "property": "orbital make-up of the electronic states", "method": {"name": "r²SCAN, with Löwdin's projections of the states", "program": "our DFT code", "known_error": "In our tests on 61 crystals, our DFT code and VASP agreed within 0.05 eV on a centre and 1 point on a share nine times in ten, but another choice of orbitals often changes a share by 10 to 60% of itself, and typically moves a centre by 0.1 eV, or by 0.3 for an early metal's d and 0.7 for a metal's p."}, "notes": ["Our DFT code projects the states on free atoms' orbitals, made orthogonal by Löwdin's method, and our own script averages over energy, so counts and shares are approximate.", "A shell's centre is the mean energy of the middle 80% of its filled states, over all its element's atoms, and its marks are the means around their 10% and 90% points. Its count includes its share of the bonds, so a formally empty shell has one too.", "Energies are from the Fermi level, and states are counted down to −12 eV, or −17 for Ta 5d and V 3d. A shell may have gaps between its marks, so its centre is a mean and needn't be a level. Weight in a distant band can pull a mark far out, and the centre too.", "Densities of states are of both spins, and are converged to about 5%, except beside narrow peaks and in dips. Those at the Fermi level are averaged over about 0.1 eV, so beside a steep edge they take in its tail.", "The rest of the states lies in shells that aren't named, such as most elements' outer s, or in no orbital, as between the atoms. Most metals' empty p shells aren't projected on, so their neighbours' counts and shares take in part of that weight.", "These states are calculated without spin–orbit coupling, which would split Ta 5d."], "values": {"filled_shells": {"Ta 5d": {"electrons_per_atom": 4.1, "centre_eV": -2.6, "lower_mark_eV": -4.8, "upper_mark_eV": -0.7}, "V 3d": {"electrons_per_atom": 3.9, "centre_eV": -1.73, "lower_mark_eV": -4.1, "upper_mark_eV": -0.5}, "Rh 4d": {"electrons_per_atom": 8.1, "centre_eV": -3.62, "lower_mark_eV": -4.8, "upper_mark_eV": -1.8}}, "states_at_the_fermi_level_per_eV_per_atom": 0.57, "mean_states_per_eV_per_atom_in_ranges_from_the_fermi_level": {"−1.5 to 0 eV": 1.11, "−0.3 to 0 eV": 0.53, "0 to 0.3 eV": 1.04, "0 to 1.5 eV": 1.1}, "shares_at_the_fermi_level_percent": {"V 3d": 61, "Ta 5d": 17, "Rh 4d": 12, "the rest": 9}, "states_at_the_fermi_level_per_eV_per_atom_of_its_element": {"Ta 5d": 0.38, "V 3d": 0.7, "Rh 4d": 0.28}}, "structure": {"cell": {"a": 4.842, "c": 5.021}, "sites": [["Ta", "2e", 0, 0, 0.25], ["V", "4k", 0.2517, 0.5, 0.5], ["Rh", "2c", 0, 0.5, 0]], "relaxed_in": "r²SCAN", "starting_structure": "a calculated one from the Open Quantum Materials Database"}, "ground_state": {"method": "r²SCAN", "program": "our DFT code", "energy_above_hull_meV_per_atom": 79, "magnetic_order": "none"}, "notes_on_the_results": {"notes": ["Within 1.5 eV of the Fermi level the density of states, per eV and atom and averaged over about 0.1 eV, is highest (1.97) at the lower end of that range. Within 1.5 eV of the Fermi level it is lowest (0.49) at −0.10 eV."]}, "run_times": {"this_property": ["Our DFT code, r²SCAN single point with density of states (8 atoms, 448 k-points, 2,548-point k-mesh for the density of states): 23 s on 16 vCPUs (Intel Xeon)."]}}